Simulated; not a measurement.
{"series": "Core levels after a step on α-cristobalite SiO₂(101) with 4.9 single silanols per nm²: first M(C₅H₅)(NMe₂)₃ binds at O–H and loses NMe₂ as HNMe₂; and in this step an H atom takes the grafted group's NMe₂, as HNMe₂", "what_changes": "the central atom M", "about": "These values are gathered from the members' own records, and the series may have further members that aren't given here. A pair of members is compared in the methods that have both. The methods disagree on it if two put it in opposite orders, each by more than any stated margin, and it's otherwise too close to tell if one is within that margin. Signs are counted likewise. A percentage is null where the mean size is within the margin. Agreement between methods doesn't show that they're right.", "quantities": [{"quantity": "N 1s binding energy from the clean face's vacuum level, in eV", "methods_and_checks": ["Plane-wave PAW DFT in VASP 6.6.1, as the difference of total energies with and without a core hole, corrected on a surface for the hole's periodic images. Each functional takes the same structure, which r²SCAN+rVV10 in our DFT code relaxed, mostly from a learned potential's proposal. Each element's binding energies are tied to one measured line, so the functionals' agreement on their size shows little, and it's their changes between members that test them. The runs have a frozen core, and on our test molecules r²SCAN's 2p shifts of Al, Si, P and S were on average 6 to 7% larger than all-electron PySCF's, by up to 0.6 eV, and some metals' were off by as large a share or more. A small shift whose initial- and final-state parts nearly cancel can be off by a larger one. A member with unlike atoms of an element gives the sort that its note names. Unless the quantity names an element, that atom can be of another element from one member to the next, as the one that binds comes first. Outside metals each face has its own zero, its vacuum level, so a change of binding energy between faces includes that of their potentials, and spectra wouldn't show it as it stands. Members can differ in their site and coverage, and their own records have the known errors."], "members": [{"member": "Hf", "note": "1s of N in C7H11HfN, bonded to 2 C and Hf; its own record has a doubt; its sort is unchecked against measurements", "r²SCAN": 402.94, "HSE06": 402.98, "PBEsol": 403.18}, {"member": "Zr", "note": "1s of N in C7H11NZr, bonded to 2 C and Zr; its own record has a doubt; its sort is unchecked against measurements", "r²SCAN": 402.91, "HSE06": 402.94, "PBEsol": 403.14}], "agreement": {"margin": 0.1, "all methods": {"on_each_member's_sign": {"agree": 2, "disagree": 0}, "on_each_pair's_order": {"agree": 0, "disagree": 0, "too_close_to_tell": 1}}, "HSE06 against r²SCAN": {"on_each_member's_sign": {"agree": 2, "disagree": 0}, "on_each_pair's_order": {"agree": 0, "disagree": 0, "too_close_to_tell": 1}, "mean_difference": 0.035, "mean_absolute_difference_as_percent_of_the_mean_size": 0.0, "mean_absolute_difference_in_changes_between_members_as_percent_of_their_mean_size": null}, "PBEsol against r²SCAN": {"on_each_member's_sign": {"agree": 2, "disagree": 0}, "on_each_pair's_order": {"agree": 0, "disagree": 0, "too_close_to_tell": 1}, "mean_difference": 0.235, "mean_absolute_difference_as_percent_of_the_mean_size": 0.1, "mean_absolute_difference_in_changes_between_members_as_percent_of_their_mean_size": null}}}, {"quantity": "C 1s binding energy from the clean face's vacuum level, in eV", "methods_and_checks": ["Plane-wave PAW DFT in VASP 6.6.1, as the difference of total energies with and without a core hole, corrected on a surface for the hole's periodic images. Each functional takes the same structure, which r²SCAN+rVV10 in our DFT code relaxed, mostly from a learned potential's proposal. Each element's binding energies are tied to one measured line, so the functionals' agreement on their size shows little, and it's their changes between members that test them. The runs have a frozen core, and on our test molecules r²SCAN's 2p shifts of Al, Si, P and S were on average 6 to 7% larger than all-electron PySCF's, by up to 0.6 eV, and some metals' were off by as large a share or more. A small shift whose initial- and final-state parts nearly cancel can be off by a larger one. A member with unlike atoms of an element gives the sort that its note names. Unless the quantity names an element, that atom can be of another element from one member to the next, as the one that binds comes first. Outside metals each face has its own zero, its vacuum level, so a change of binding energy between faces includes that of their potentials, and spectra wouldn't show it as it stands. Members can differ in their site and coverage, and their own records have the known errors."], "members": [{"member": "Hf", "note": "1s of C in C7H11HfN, bonded to 3 H and N; its own record has a doubt; its sort is unchecked against measurements", "r²SCAN": 290.43, "HSE06": 290.45, "PBEsol": 290.42}, {"member": "Zr", "note": "1s of C in C7H11NZr, bonded to 3 H and N; its own record has a doubt; its sort is unchecked against measurements", "r²SCAN": 290.42, "HSE06": 290.44, "PBEsol": 290.4}], "agreement": {"margin": 0.1, "all methods": {"on_each_member's_sign": {"agree": 2, "disagree": 0}, "on_each_pair's_order": {"agree": 0, "disagree": 0, "too_close_to_tell": 1}}, "HSE06 against r²SCAN": {"on_each_member's_sign": {"agree": 2, "disagree": 0}, "on_each_pair's_order": {"agree": 0, "disagree": 0, "too_close_to_tell": 1}, "mean_difference": 0.02, "mean_absolute_difference_as_percent_of_the_mean_size": 0.0, "mean_absolute_difference_in_changes_between_members_as_percent_of_their_mean_size": null}, "PBEsol against r²SCAN": {"on_each_member's_sign": {"agree": 2, "disagree": 0}, "on_each_pair's_order": {"agree": 0, "disagree": 0, "too_close_to_tell": 1}, "mean_difference": -0.015, "mean_absolute_difference_as_percent_of_the_mean_size": 0.0, "mean_absolute_difference_in_changes_between_members_as_percent_of_their_mean_size": null}}}, {"quantity": "shift from the substrate's own line, of a surface atom that the species has changed, in eV", "methods_and_checks": ["Plane-wave PAW DFT in VASP 6.6.1, as the difference of total energies with and without a core hole, corrected on a surface for the hole's periodic images. Each functional takes the same structure, which r²SCAN+rVV10 in our DFT code relaxed, mostly from a learned potential's proposal. Each element's binding energies are tied to one measured line, so the functionals' agreement on their size shows little, and it's their changes between members that test them. The runs have a frozen core, and on our test molecules r²SCAN's 2p shifts of Al, Si, P and S were on average 6 to 7% larger than all-electron PySCF's, by up to 0.6 eV, and some metals' were off by as large a share or more. A small shift whose initial- and final-state parts nearly cancel can be off by a larger one. A member with unlike atoms of an element gives the sort that its note names. Unless the quantity names an element, that atom can be of another element from one member to the next, as the one that binds comes first. Outside metals each face has its own zero, its vacuum level, so a change of binding energy between faces includes that of their potentials, and spectra wouldn't show it as it stands. Members can differ in their site and coverage, and their own records have the known errors."], "members": [{"member": "Hf", "note": "1s of surface O bonded to Si, and to Hf of the species; its own record has a doubt; its sort is unchecked against measurements", "r²SCAN": -1.53, "HSE06": -1.55, "PBEsol": -1.42}, {"member": "Zr", "note": "1s of surface O bonded to Si, and to Zr of the species; its own record has a doubt; its sort is unchecked against measurements", "r²SCAN": -1.71, "HSE06": -1.72, "PBEsol": -1.6}], "agreement": {"margin": 0.1, "all methods": {"on_each_member's_sign": {"agree": 2, "disagree": 0}, "on_each_pair's_order": {"agree": 1, "disagree": 0}}, "HSE06 against r²SCAN": {"on_each_member's_sign": {"agree": 2, "disagree": 0}, "on_each_pair's_order": {"agree": 1, "disagree": 0}, "mean_difference": -0.015, "mean_absolute_difference_as_percent_of_the_mean_size": 0.9, "mean_absolute_difference_in_changes_between_members_as_percent_of_their_mean_size": 5.6}, "PBEsol against r²SCAN": {"on_each_member's_sign": {"agree": 2, "disagree": 0}, "on_each_pair's_order": {"agree": 1, "disagree": 0}, "mean_difference": 0.11, "mean_absolute_difference_as_percent_of_the_mean_size": 6.8, "mean_absolute_difference_in_changes_between_members_as_percent_of_their_mean_size": 0.0}}}]}